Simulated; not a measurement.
{"formula": "SrPbGeO4", "space_group": "P2_12_12_1", "property": "second-order optical susceptibility", "method": {"name": "r²SCAN perturbation theory to third order, for the electrons at low frequency with the ions held", "program": "The DFT code, with our own scripts for the figures over directions", "known_error": "In our tests on 17 crystals with gaps over 1.5 eV in r²SCAN, a main entry was typically 15% from the one measured with infrared light and at worst 3 times it, in NaNO₂, and small entries were far rougher."}, "notes": ["The response has local fields but no excitons, and keeps r²SCAN's own gap, which is about 4.1 eV on its k-mesh, though a mesh can miss the band edges.", "d is half of χ⁽²⁾, in Voigt's notation with x, y and z along a, b and c. Symmetry, and Kleinman's at low frequency, gives the entries that aren't listed, and all change sign in the inverted crystal.", "A powder's d is Kurtz and Perry's root mean square over orientations, which ignores phase matching. The largest d is a size, without its sign.", "Miller's ratio is the powder's d over the cube of the mean linear susceptibility.", "The tests that give the known error had no compound of Pb.", "The values leave out spin–orbit coupling.", "The remaining notes are on the crystal's structure and ground state.", "The gap in r²SCAN is typically 20 to 30% too narrow, by our tests.", "With spin–orbit coupling a gap in r²SCAN is usually too narrow, so it needn't be nearer the real one than the gap without."], "structure": {"cell": {"a": 6.008, "b": 7.323, "c": 9.966}, "sites": [["Sr", "4a", 0.0209, 0.2484, 0.2075], ["Pb", "4a", 0.0681, 0.4371, 0.592], ["Ge", "4a", 0.0247, 0.9634, 0.587], ["O", "4a", 0.0458, 0.5607, 0.0693], ["O", "4a", 0.1075, 0.7374, 0.5499], ["O", "4a", 0.2114, 0.4898, 0.8082], ["O", "4a", 0.2493, 0.9455, 0.1738]], "relaxed_in": "r²SCAN", "starting_structure": "a calculated one from the Materials Project"}, "values": {"powder_d_pm_per_V": 1.33, "largest_d_with_pump_and_harmonic_polarised_alike_pm_per_V": 1.81, "light_polarised_for_that_d": "at θ = 55° from z and φ = 45° from x", "d_pm_per_V": {"d14": -1.57}, "refractive_indices_for_light_polarised": {"along a": 1.971, "along b": 2.001, "along c": 2.008}, "miller_ratio_pm_per_V": 0.05}, "ground_state": {"method": "r²SCAN", "program": "dft", "energy_above_hull_meV_per_atom": 0, "magnetic_order": "none"}, "run_times": {"this_property": ["r²SCAN DFPT Raman tensors and χ⁽²⁾ with their ground state (28 atoms, 18 k-points, 60-point k-mesh for the density and further k-points of its own for the field's response): 6.5 min on 16 vCPUs (Intel Xeon)."]}}